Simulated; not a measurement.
{"formula": "MnFe14Ge", "space_group": "Cmmm", "property": "orbital make-up of the electronic states", "method": {"name": "r²SCAN, with Löwdin's projections of the states", "program": "our DFT code", "known_error": "In our tests on 61 crystals, our DFT code and VASP agreed within 0.05 eV on a centre and 1 point on a share nine times in ten, but another choice of orbitals often changes a share by 10 to 60% of itself, and typically moves a centre by 0.1 eV, or by 0.3 for an early metal's d and 0.7 for a metal's p."}, "notes": ["Our DFT code projects the states on free atoms' orbitals, made orthogonal by Löwdin's method, and our own script averages over energy, so counts and shares are approximate.", "A shell's centre is the mean energy of the middle 80% of its filled states, over all its element's atoms, and its marks are the means around their 10% and 90% points. Its count includes its share of the bonds, so a formally empty shell has one too.", "Energies are from the Fermi level, and states are counted down to −12 eV, or −17 for Ge 4s and Ge 4p. A shell may have gaps between its marks, so its centre is a mean and needn't be a level. Weight in a distant band can pull a mark far out, and the centre too.", "Densities of states are of both spins, and are converged to about 5%, except beside narrow peaks and in dips. Those at the Fermi level are averaged over about 0.1 eV, so beside a steep edge they take in its tail.", "The rest of the states lies in shells that aren't named, such as most elements' outer s, or in no orbital, as between the atoms. Most metals' empty p shells aren't projected on, so their neighbours' counts and shares take in part of that weight.", "The remaining notes are on the crystal's structure and ground state.", "r²SCAN puts the magnetic metals Cr, Fe and Co too low in energy beside many of their compounds, so one that has been made can seem unstable, most of all where that element is among its competing phases.", "r²SCAN can give a metal moments that are too large, or that the real one lacks, and can choose the wrong order."], "values": {"filled_shells": {"Mn 3d": {"electrons_per_atom": 5.8, "centre_eV": -1.79, "lower_mark_eV": -4.1, "upper_mark_eV": -0.5}, "Fe 3d": {"electrons_per_atom": 6.8, "centre_eV": -2.34, "lower_mark_eV": -4.4, "upper_mark_eV": -0.7}, "Ge 4s": {"electrons_per_atom": 1.5, "centre_eV": -9.82, "lower_mark_eV": -11.0, "upper_mark_eV": -3.9}, "Ge 4p": {"electrons_per_atom": 3.4, "centre_eV": -4.45, "lower_mark_eV": -6.6, "upper_mark_eV": -1.4}}, "states_at_the_fermi_level_per_eV_per_atom": 0.64, "mean_states_per_eV_per_atom_in_ranges_from_the_fermi_level": {"−1.5 to 0 eV": 1.46, "−0.3 to 0 eV": 0.78, "0 to 0.3 eV": 0.54, "0 to 1.5 eV": 0.48}, "shares_at_the_fermi_level_percent": {"Fe 3d": 79, "Mn 3d": 8, "Ge 4p": 2, "Ge 4s": 1, "the rest": 11}, "states_at_the_fermi_level_per_eV_per_atom_of_its_element": {"Mn 3d": 0.81, "Fe 3d": 0.58, "Ge 4s": 0.059, "Ge 4p": 0.19}}, "structure": {"cell": {"a": 5.773, "b": 8.135, "c": 8.116}, "sites": [["Mn", "2a", 0, 0, 0], ["Fe", "2c", 0.5, 0, 0.5], ["Fe", "2d", 0, 0, 0.5], ["Fe", "4e", 0.25, 0.25, 0], ["Fe", "4f", 0.25, 0.25, 0.5], ["Fe", "8n", 0, 0.2489, 0.2478], ["Fe", "8o", 0.2494, 0, 0.2573], ["Ge", "2b", 0.5, 0, 0]], "relaxed_in": "r²SCAN", "starting_structure": "a calculated one from the Alexandria database"}, "ground_state": {"method": "r²SCAN", "program": "our DFT code", "energy_above_hull_meV_per_atom": 37, "magnetic_order": "ferromagnetic"}, "notes_on_the_results": {"notes": ["Within 1.5 eV of the Fermi level the density of states, per eV and atom and averaged over about 0.1 eV, is highest (1.91) at −1.20 eV. Within 1.5 eV of the Fermi level it is lowest (0.39) at +0.60 eV."]}, "run_times": {"this_property": ["Our DFT code, r²SCAN single point with density of states (16 atoms, 320 k-points, 1,568-point k-mesh for the density of states, spin-polarised): 2.5 min on 16 vCPUs (AMD EPYC)."]}}